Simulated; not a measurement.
{"formula": "CoZnGa", "space_group": "Pmmm", "property": "magnetic ordering temperature, exchange couplings and magnons", "method": {"name": "r²SCAN linear response, with a classical Monte Carlo", "program": "The DFT code and UppASD 6.0.2"}, "notes": ["The spins are turned slightly, with all the electrons free to relax, and the energy is mapped on E = −Σ J e·e over pairs of unit vectors, so a positive J favours parallel spins.", "The Curie–Weiss temperature is much rougher than an ordering temperature, and can have the wrong sign where couplings compete.", "A coupling's neighbours are the number of such pairs that an atom of its first site has, on average.", "The remaining notes are on the crystal's structure and ground state.", "r²SCAN can give a metal moments that are too large, or that the real one lacks, and can choose the wrong order."], "caution": "Some of these results are doubtful; see the notes after them.", "values": {"neel_temperature_K": 746, "mean_field_temperature_K": 874, "curie_weiss_temperature_K": -353, "model_keeps_the_order": true, "magnon_bandwidth_meV": 754, "fastest_magnon_speed_km_per_s": 310, "mean_spins_with_what_they_induce_μB": {"Co": 0.8}, "chief_couplings": [{"pair": "Co–Co", "distance_Å": 2.63, "neighbours": 2, "spins": "opposed", "J_meV": -28.9}, {"pair": "Co–Co", "distance_Å": 3.99, "neighbours": 2, "spins": "opposed", "J_meV": -20.1}, {"pair": "Co–Co", "distance_Å": 4.2, "neighbours": 2, "spins": "opposed", "J_meV": -12.3}, {"pair": "Co–Co", "distance_Å": 4.78, "neighbours": 4, "spins": "parallel", "J_meV": 9.7}, {"pair": "Co–Co", "distance_Å": 4.95, "neighbours": 4, "spins": "parallel", "J_meV": 8.0}, {"pair": "Co–Co", "distance_Å": 5.26, "neighbours": 2, "spins": "parallel", "J_meV": -12.5}]}, "structure": {"cell": {"a": 2.63, "b": 3.994, "c": 4.197}, "sites": [["Co", "1a", 0, 0, 0], ["Zn", "1d", 0.5, 0, 0.5], ["Ga", "1f", 0.5, 0.5, 0]], "relaxed_in": "r²SCAN", "starting_structure": "a calculated one from the Alexandria database"}, "ground_state": {"method": "r²SCAN", "program": "dft", "energy_above_hull_meV_per_atom": 0, "magnetic_order": "antiferromagnetic"}, "notes_on_the_results": {"notes": ["The state that began with all its spins parallel has lost its moments, and lies 36 meV per spin above this order in r²SCAN, which is far less than parallel spins do in the model. So its spins don't follow the model, and none of these values can be relied on.", "In this calculation it is a metal.", "All of one atom's couplings add up to: Co +226 meV. In such a sum each counts as positive where it favours this order. The model fades them out between 12 and 24 Å, and each sum is of the faded ones, though the chief couplings are given whole. Couplings that aren't listed change these sums markedly. In the model, parallel spins lie 159 meV per spin above this order, with the structure held.", "In the model this order is stable against every small turn, so no spiral, canting or other order lies lower. But the DFT code, with all the couplings that its k-mesh gives and none faded out, warned that the order is unstable. So it is doubtful that the order holds, though the model keeps it.", "Moments this small change their size as they turn, which the model leaves out, so the temperatures may be wrong by a factor of two or more.", "The magnons are from linear spin-wave theory without anisotropy. The long waves' speed in the slowest direction couldn't be settled. The higher magnons would be broadened by the electrons' spin flips. The model holds these small moments at a fixed size, so its magnons may be far off.", "The response is on a k-mesh of 1,215 points, with a smearing of 0.1 eV.", "A metal's distant couplings converge slowly. In our test on 142 metals of up to 16 atoms, by the force theorem, a k-mesh 1.5 times as fine, with the couplings faded out by 36 Å, changed the mean-field temperature by a median 1%. It changed those stiffnesses and magnon speeds that we would give as values by a median 3%, and one in ten by over 14%, and it reversed the order's stability against small turns in 9 of the metals."]}, "run_times": {"this_property": ["r²SCAN single point (6 atoms, 192 k-points, spin-polarised, light settings): 5 s on 4 vCPUs (AMD EPYC).", "r²SCAN single point with exchange couplings (6 atoms, 1,215 k-points, spin-polarised): 3.0 min on 8 vCPUs (Intel Xeon).", "UppASD, classical Heisenberg Monte Carlo temperature scan with the model's ground state and spin waves (2 spins and 1,296 couplings per cell, supercells of some thousands of spins): 5.4 min on 4 vCPUs (AMD EPYC).", "Together these used 46 vCPU-minutes."]}}